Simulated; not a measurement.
{"formula": "Sr2MnAlO6", "space_group": "Fm-3m", "property": "magnetic moments under pressure", "method": {"name": "r²SCAN+U (U = 1.7 eV on Mn), from cells of slightly less and more volume with the shape and atoms relaxed, at 0 K", "program": "dft", "known_error": "In our tests of r²SCAN on three strongly magnetic metals, the net moment's fall with pressure was within 12% of the measured one in two of them, but three times too small in YFe₂, and in 29 crystals whose d ln m/d ln V was 1 or more, another meta-GGA found no magnetic order in half, and typically differed by a factor of two in the rest."}, "notes": ["The remaining notes are on the crystal's structure and ground state.", "r²SCAN+U can choose the wrong magnetic order, or give one to a crystal that really has none."], "caution": "The crystal's structure or ground state is in some doubt; see the notes after the results.", "structure": {"cell": {"a": 7.601}, "sites": [["Sr", "8c", 0.25, 0.25, 0.25], ["Mn", "4a", 0, 0, 0], ["Al", "4b", 0.5, 0.5, 0.5], ["O", "24e", 0.2496, 0, 0]], "relaxed_in": "r²SCAN+U (U = 1.7 eV on Mn)", "starting_structure": "a calculated one from the Alexandria database"}, "values": {"log_moment_slope_with_log_volume": 0.16, "hydrostatic_bulk_modulus_GPa": 179}, "ground_state": {"method": "r²SCAN+U", "program": "dft", "energy_above_hull_meV_per_atom": 43, "magnetic_order": "ferromagnetic"}, "notes_on_the_results": {"notes": ["With 2% less and more volume (steps of 0.02 in ln V), and the shape and atoms relaxed, in the same magnetic order, the pressure changes by +3.75 and −3.43 GPa, which is a bulk modulus of 179 GPa.", "The integral of the spin density's size, which is 0.42 μB per atom, changes by −0.31% when squeezed and by +0.34% when stretched, so d ln m/d ln V is 0.16. The net moment doesn't change.", "The remaining notes are on the crystal's structure and ground state.", "The Mn ions lie on a symmetry axis and, by a rough count from the net moment, may have their d level partly filled. Uniform strains that split it led to no clearly lower state, but no run started from a Jahn–Teller distortion that alternates from ion to ion. So r²SCAN+U could have missed a gap that needs such a distortion, or an order of the orbitals or charges.", "The crystal comes out as a metal with its U, which suits insulators: a U favours moments, and an order of charges or orbitals that would open a gap can be missed."]}, "run_times": {"this_property": ["r²SCAN+U relaxation in a fixed cell, 3 runs (10 atoms, 9×9×9 k-mesh, spin-polarised): from 8 s (2 steps) to 8 s (3 steps) on 16 vCPUs, summing to 24 s."]}}